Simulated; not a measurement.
{"formula": "Ca8AgSn2", "space_group": "C2/m", "property": "electric field gradients and quadrupole couplings", "method": {"name": "r²SCAN", "program": "dft", "known_error": "In our tests on 74 crystals, 83 quadrupole couplings of various elements lay typically 10% from the measured ones, and within 25% four times in five, though small ones can be far off."}, "notes": ["The gradients are for atoms at rest. Vzz is the tensor's principal value of largest size. A coupling is the size of eQVzz/h, for the isotope's tabulated quadrupole moment Q (Stone, IAEA, INDC(NDS)-0833, 2021). A site's number counts its element's sites in the structure's order.", "Spin–orbit coupling is left out, which can move the gradients at and beside Sn. In our tests it moved some heavy elements' by next to nothing, and Bi's in Bi₂Se₃ by over half."], "caution": "Some of these results are doubtful; see the notes after them.", "structure": {"cell": {"a": 19.207, "b": 5.295, "c": 7.413, "beta": 108.22}, "sites": [["Ca", "4i", 0.0959, 0, 0.4365], ["Ca", "4i", 0.1568, 0, 0.9493], ["Ca", "4i", 0.2955, 0, 0.707], ["Ca", "4i", 0.4738, 0, 0.2102], ["Ag", "2a", 0, 0, 0], ["Sn", "4i", 0.3141, 0, 0.2936]], "relaxed_in": "r²SCAN", "starting_structure": "a calculated one from the Alexandria database"}, "values": {"sites": {"Ca1": {"Vzz_1e21_V_per_m2": -1.62, "asymmetry": 0.23, "Vzz_axis": "towards a neighbouring Ag", "isotope": "43Ca", "quadrupole_coupling_size_MHz": 1.6, "highest_NQR_line_MHz": 0.341}, "Ca2": {"Vzz_1e21_V_per_m2": -1.49, "asymmetry": 0.32, "Vzz_axis": "towards a neighbouring Ag", "isotope": "43Ca", "quadrupole_coupling_size_MHz": 1.47, "highest_NQR_line_MHz": 0.313}, "Ca3": {"Vzz_1e21_V_per_m2": -0.62, "asymmetry": 0.54, "Vzz_axis": "at 52° to its shortest bond (to Sn)", "isotope": "43Ca", "quadrupole_coupling_size_MHz": 0.607, "highest_NQR_line_MHz": 0.126}, "Ca4": {"Vzz_1e21_V_per_m2": 2.22, "asymmetry": 0.14, "Vzz_axis": "at 76° to its shortest bond (to Ag)", "isotope": "43Ca", "quadrupole_coupling_size_MHz": 2.19, "highest_NQR_line_MHz": 0.468}, "Ag": {"Vzz_1e21_V_per_m2": 2.36, "asymmetry": 0.97}, "Sn": {"Vzz_1e21_V_per_m2": 4.72, "asymmetry": 0.99}}}, "ground_state": {"method": "r²SCAN", "program": "dft", "energy_above_hull_meV_per_atom": 51, "magnetic_order": "none"}, "notes_on_the_results": {"notes": ["At Ag and Sn, a coarser mesh of k-points may change the gradient by up to a quarter, or by 0.04 × 10²¹ V/m² where it is small.", "Where the asymmetry is near 1, Vzz's sign and axis say little."]}, "run_times": {"this_property": ["r²SCAN single point with electric field gradients, 2 runs (11 atoms): 11 s (240 k-points) and 24 s (576 k-points) on 16 vCPUs (AMD EPYC)."]}}